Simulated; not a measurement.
{"formula": "GdZn2", "space_group": "Imma", "property": "magnetic moments under pressure", "method": {"name": "r²SCAN, from cells of slightly less and more volume with the shape and atoms relaxed, at 0 K", "program": "dft", "known_error": "In our tests of r²SCAN on three strongly magnetic metals, the net moment's fall with pressure was within 12% of the measured one in two of them, but three times too small in YFe₂, and in 29 crystals whose d ln m/d ln V was 1 or more, another meta-GGA found no magnetic order in half, and typically differed by a factor of two in the rest."}, "notes": ["The remaining notes are on the crystal's structure and ground state.", "r²SCAN can choose the wrong magnetic order in a metal."], "values": {"log_moment_slope_with_log_volume": 0.12, "hydrostatic_bulk_modulus_GPa": 65.2}, "structure": {"cell": {"a": 4.45, "b": 7.131, "c": 7.607}, "sites": [["Gd", "4e", 0, 0.25, 0.0319], ["Zn", "8h", 0, 0.044, 0.6657]], "relaxed_in": "r²SCAN", "starting_structure": "a calculated one from the Materials Project"}, "ground_state": {"method": "r²SCAN", "program": "dft", "energy_above_hull_meV_per_atom": 0, "magnetic_order": "ferromagnetic"}, "notes_on_the_results": {"notes": ["With 2% less and more volume (steps of 0.02 in ln V), and the shape and atoms relaxed, in the same magnetic order, the pressure changes by +1.36 and −1.25 GPa, which is a bulk modulus of 65.2 GPa. Each 1% of volume changes a by 0.21%, b by 0.37% and c by 0.43%.", "The integral of the spin density's size, which is 2.61 μB per atom, changes by −0.29% when squeezed and by +0.20% when stretched, so d ln m/d ln V is 0.12. The net moment changes by −0.022 and +0.014 μB per formula unit."]}, "run_times": {"this_property": ["r²SCAN relaxation in a fixed cell, 8 runs (6 atoms, 768 k-points, spin-polarised): from 17 s (1 step) to 34 s (3 steps) on 16 vCPUs (AMD EPYC), summing to 3.1 min."]}}